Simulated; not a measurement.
{"formula": "LaZn2Al4", "space_group": "Cmmm", "property": "optical response and colour of a metal", "method": {"name": "r²SCAN", "program": "dft", "known_error": "In our tests on 21 metals, its reflectance near 633 nm missed the measured one by 4 percentage points in the median, but by 19 to 28 in copper, TiN and AuAl₂, and in an earlier test by 38 in VN."}, "notes": ["The spectrum is that of independent particles, without local fields or spin–orbit coupling. The free electrons' damping isn't calculated, but taken as 0.1 eV. The transitions between bands are smeared by 0.1 eV, and their lifetimes, which would smooth peaks and dips, are left out.", "A reflectance is a flat surface's at normal incidence, and the colour is that of its mirror reflection in daylight. They and ε are means over polarisations. The film is free-standing and has that mean ε, and the sunlight is AM1.5G. The sphere is far smaller than the wavelength, and a value for a range is a mean over photon energy. The dip is the lowest clear local minimum from 390 to 750 nm, and its place is only rough.", "r²SCAN misplaces the f levels of La, so the transitions from or to them are unreliable.", "The lowest plasmon is taken as the first energy at which ε₁ rises through zero with an ε₂ under 2, or under 5 if that zero is sharp. The strongest peak of energy loss can lie far higher. Over 8 eV ε₁ often grazes zero, so the plasmon can be many eV wide, and another zero could have counted. Its energy hasn't been tested against measurement."], "values": {"unscreened_plasma_energy_of_free_electrons_eV": 5.33, "least_unscreened_plasma_energy_over_polarisations_eV": 4.3, "polarisation_of_plasmon_and_onset": "along c", "lowest_plasmon_eV": 13.78, "interband_onset_eV": null, "reflectance_percent": {"450 nm": 68, "550 nm": 70, "633 nm": 72, "650 nm": 72}, "permittivity_at_633_nm": {"ε1": -17, "ε2": 32}, "dip_in_reflectance": {"wavelength_nm": 390, "reflectance_percent": 67}, "interband_ε2": {"0.5 eV": 93, "0.75 eV": 62, "1 eV": 51, "1.25 eV": 49, "1.5 eV": 46, "2 eV": 30, "3 eV": 16, "5 eV": 4.3}, "plasmonic_quality_−ε1/ε2_at_633_nm": 0.54, "colour_CIELAB": {"L*": 87, "a*": 1, "b*": 1, "C*": 2}, "sunlight_absorbed_by_an_opaque_piece_percent": 28, "daylight_through_a_10_nm_film_percent": 14, "width_of_hyperbolic_range_eV": 0.0, "absorption_of_a_small_sphere_in_water_um2_per_um3": {"400 to 700 nm": 9.8, "700 to 1350 nm": 2.8}, "mean_interband_ε2_from_800_to_2500_nm": 56}, "structure": {"cell": {"a": 4.266, "b": 14.551, "c": 4.231}, "sites": [["La", "2a", 0, 0, 0], ["Zn", "4j", 0, 0.4146, 0.5], ["Al", "4i", 0, 0.3123, 0], ["Al", "4j", 0, 0.1855, 0.5]], "relaxed_in": "r²SCAN", "starting_structure": "a calculated one from the Alexandria database"}, "ground_state": {"method": "r²SCAN", "program": "dft", "energy_above_hull_meV_per_atom": 60, "magnetic_order": "none"}, "notes_on_the_results": {"notes": ["The free electrons' plasma energy is 5.33 eV (5.6 along a, 4.3 along b and 6.0 along c). The plasmon is given for light polarised along c, where the crystal conducts best. With the transitions between bands, the lowest plasmon lies at 13.78 eV, where that polarisation's ε₁ rises through zero and ε₂, with the free electrons' part, is 0.24.", "For light polarised along c, the ε₂ of the transitions between bands is already over 1 at 0.3 eV, the lowest energy that is looked at, so no onset is given. A clear window, in which it stays under 1 just above the plasmon, is looked for only where the plasmon lies under 5 eV.", "At 633 nm, depending on the polarisation, it reflects 71% along a, 69% along b and 74% along c, a contrast of 5 points.", "The absorption of a small sphere of it in water has no strong, clear peak between 0.5 and 5 eV, but rises to 64 μm² per μm³ by 5 eV. The sphere's plasmon needs ε₁ near −3.5 and a small ε₂.", "From 0.64 eV to 1.45 eV, ε₁ is negative for one polarisation and positive for another. But to count as hyperbolic it has to be larger in size than ε₂ in both, and no such range is 0.05 eV wide. Within that stretch it comes nearest at 1.02 eV, where ε is −34 + 56i along a, 18 + 53i along b and −27 + 51i along c."]}, "run_times": {"this_property": ["r²SCAN single point with independent-particle optics (7 atoms, 450 k-points, 76 bands, k·p interpolation between the k-points): 1.8 min on 4 vCPUs (AMD EPYC)."]}}